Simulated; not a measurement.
{"formula": "NbVAu", "space_group": "Cm", "property": "electric field gradients and quadrupole couplings", "method": {"name": "r²SCAN", "program": "dft", "known_error": "These runs use the DFT code's usual PAW data, as the ground state did."}, "notes": ["The gradients are for atoms at rest. Vzz is the tensor's principal value of largest size. A coupling is the size of eQVzz/h, for the isotope's tabulated quadrupole moment Q (Stone, IAEA, INDC(NDS)-0833, 2021). A site's number counts its element's sites in the structure's order.", "Spin–orbit coupling is left out, which can move the gradients at and beside Au. In our tests it moved some heavy elements' by next to nothing, and Bi's in Bi₂Se₃ by over half.", "The gradients are those of the magnetic state, whose order, uneven filling of the orbitals or slight distortion can give a site a gradient or an asymmetry that the structure's symmetry forbids. Where it makes a site's atoms differ, the largest is given. An NQR line leaves out the hyperfine field of that order, which would split it.", "The remaining notes are on the crystal's structure and ground state.", "r²SCAN can give a metal moments that are too large, or that the real one lacks, and can choose the wrong order.", "r²SCAN's large moments on V made several metals' volumes over 5% too large in our tests."], "caution": "Some of these results are doubtful; see the notes after them.", "structure": {"cell": {"a": 9.203, "b": 4.102, "c": 5.69, "beta": 114.52}, "sites": [["Nb", "2a", 0, 0, 0], ["Nb", "2a", 0.312, 0, 0.6405], ["V", "2a", 0.3173, 0, 0.1565], ["V", "2a", 0.636, 0, 0.3132], ["Au", "2a", 0.6582, 0, 0.8239], ["Au", "2a", 0.9736, 0, 0.4798]], "relaxed_in": "r²SCAN", "starting_structure": "a calculated one from the Alexandria database"}, "values": {"sites": {"Nb1": {"Vzz_1e21_V_per_m2": 2.54, "asymmetry": 0.76, "isotope": "93Nb", "quadrupole_coupling_size_MHz": 19.7, "highest_NQR_line_MHz": 3.12}, "Nb2": {"Vzz_1e21_V_per_m2": 2.31, "asymmetry": 0.23, "isotope": "93Nb", "quadrupole_coupling_size_MHz": 17.9, "highest_NQR_line_MHz": 2.97}, "V1": {"Vzz_1e21_V_per_m2": -1.92, "asymmetry": 0.31, "isotope": "51V", "quadrupole_coupling_size_MHz": 2.41, "highest_NQR_line_MHz": 0.512}, "V2": {"Vzz_1e21_V_per_m2": 1.83, "asymmetry": 0.4, "isotope": "51V", "quadrupole_coupling_size_MHz": 2.31, "highest_NQR_line_MHz": 0.486}, "Au1": {"Vzz_1e21_V_per_m2": -9.32, "asymmetry": 0.87, "Vzz_axis": "at 82° to its shortest bond (to V)", "isotope": "197Au", "quadrupole_coupling_size_MHz": 123, "highest_NQR_line_MHz": 69.0}, "Au2": {"Vzz_1e21_V_per_m2": -10.8, "asymmetry": 0.72, "Vzz_axis": "at 82° to its shortest bond (to V)", "isotope": "197Au", "quadrupole_coupling_size_MHz": 143, "highest_NQR_line_MHz": 77.6}}}, "ground_state": {"method": "r²SCAN", "program": "dft", "energy_above_hull_meV_per_atom": 72, "magnetic_order": "antiferromagnetic"}, "notes_on_the_results": {"notes": ["By Löwdin's projections in the DFT code, Au1's d orbitals hold 9.49 electrons, and dxy + dx²−y² − (dxz + dyz)/2 − dz² is +0.02, with z along the axis of Vzz; Au2's d orbitals hold 9.48 electrons, and dxy + dx²−y² − (dxz + dyz)/2 − dz² is +0.03, with z along the axis of Vzz. These counts move charge from anions to cations, so they compare only between sites with like neighbours, and to about 0.03 electron. A positive imbalance makes Vzz more positive, but uneven p orbitals, which aren't counted, often outweigh it.", "The gradient at Au1 and Au2 is less sure than the known error says. Those of linear gold(I) were 11 to 38% too small, and those of square-planar gold(III) up to 1.9 mm/s off, most of all where the measured one is near zero.", "At Nb1, Nb2, V1 and V2, a coarser mesh of k-points may change the gradient by up to a quarter, or by 0.04 × 10²¹ V/m² where it is small.", "Where the asymmetry is near 1, Vzz's sign and axis say little."]}, "run_times": {"this_property": ["r²SCAN single point with electric field gradients (12 atoms, 972 k-points, spin-polarised): 4.9 min on 16 vCPUs (Intel Xeon).", "r²SCAN single point with electric field gradients on a coarser k-mesh as a check (12 atoms, 540 k-points, spin-polarised): 3.2 min on 16 vCPUs (Intel Xeon).", "r²SCAN single point (12 atoms, 540 k-points, spin-polarised): 3.4 min on 16 vCPUs (Intel Xeon).", "Together these used 3.0 vCPU-hours."]}}